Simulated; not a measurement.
{"material": "amorphous SiO₂/largely crystalline HfO₂ with an oxide layer of 75% Ra and 25% Ta", "family": "dipole layers between amorphous silica and largely crystalline hafnia", "design": {"dopant": "Ra", "codopant": "Ta", "share": 25}, "added_cations_1e14_per_cm2": {"Ra": 5.44, "Ta": 1.81}, "method": "Learned potentials made this structure. NEP89 quenched the two films, and PET-MAD relaxed them, and then, with every mass set to 25 u, melted the middle of the stack at 5000 K, held it at 3200 K for 4.5 ps, cooled it to 1400 K in 9 ps and then to 100 K, and relaxed it. r²SCAN at 500 eV (PAW, Γ point, dipole correction) then relaxed it for up to 12 steps, towards 0.12 eV/Å. Atoms tagged 0 stayed where the potentials put them, and those tagged 2 moved as one body. The undoped stacks' and crystalline oxides' values were calculated beforehand in the DFT code, with the same PAW files. A threshold shift is the vacuum step of a blank, which is the same stack with a layer of HfO₂, less this stack's.", "check_against_measurements": "This method missed its check: for six elements, differences between mean shifts were 0.32 V off, where 0.25 was allowed and predicting no change gives 0.44. That supports a large change's direction, and not its size. The other quantities are unchecked. No measured shift was compared for Ra.", "limits": "There is no silicon channel, gate metal or fixed charge, and the layer was put at the interface by hand. The potentials have no explicit long-range electrostatics. PET-MAD's energies favour large dipoles more than r²SCAN's do, so it probably exaggerates differences between layers. The slab's free faces can set its gap. The melt's height is fixed by an assumed volume for each oxide, which the added thickness mostly repeats.", "note": "This is one small glass. Its step scatters from glass to glass by 0.6 to 1.2 V, depending on the layer, so only the mean of many is a prediction. A state's shares are as the DFT code divides it among the atoms, and another division would give other shares.", "zero_of_the_shifts": "The blank only adds HfO₂ to HfO₂, which should shift nothing, yet its vacuum step lies 0.26 ± 0.05 V from that of the stack with no layer, for an unknown cause. So the zero of these shifts is unsure by about that much, and those from the blank were mostly more negative than the measured ones.", "threshold_shift_of_all_cells_V": {"mean": -0.951, "standard_error": 0.089, "cells": 128, "mean_from_the_stack_with_no_layer": -0.686}, "r2SCAN": {"vacuum_step_hafnia_less_silica_eV": -0.493, "slab_gap_eV": 3.987, "highest_filled_state_shares": {"Si": 0.01, "O": 0.94, "Hf": 0.02, "Ra": 0.02, "Ta": 0.01}, "lowest_empty_state_shares": {"Si": 0.02, "O": 0.36, "Hf": 0.01, "Ra": 0.01, "Ta": 0.6}, "threshold_shift_V": -0.903, "largest_force_left_eV_per_angstrom": 0.245, "dopants": {"Ra": {"effective_coordination_number": 5.45, "oxygen_bond_angstrom": 2.775, "share_of_its_oxygens_on_Si": 0.35, "share_of_its_oxygens_on_Hf": 0.65}, "Ta": {"effective_coordination_number": 4.72, "oxygen_bond_angstrom": 1.919, "share_of_its_oxygens_on_Si": 0.33, "share_of_its_oxygens_on_Hf": 0.44}}, "Si_O_Si_bridges": 43, "oxygens_on_one_Si": 10, "O_O_bonds": 0}, "structure_from_the_learned_potentials": {"cell_angstrom": [10.5, 10.5, 30.0], "elements": "Si O O Si O O O O O O O O O O Si O O O O Si O Si O Si O O O Si O O Si O Si Si O O O O O Si O O Si Si Si Si Si O O O O O O Si Si O O O Si Si Si Si O O O O O O Si Si O O O O Hf O O Hf Hf O O Hf O O O O O Hf Hf O O Hf Hf O O Hf O O O O O Hf O O O Hf Hf Hf O O Hf O O O Hf O O O O O O O O Hf O Hf Hf Hf Hf O O O O O O O O Hf Hf Hf Hf O O O O O O Ra O O O O Ra O Ta Ra Ra Ra O Ta O O Ra", "tags": "1001111100110100100000001010110110011001000101000001100100111100111110012212212222211111122211212111212122211212122211221122112121112212122211111111111111111111111", "positions_angstrom": [[4.698, 5.091, 9.694], [6.033, 1.217, 6.32], [3.886, 8.082, 8.636], [5.053, 3.098, 13.732], [4.293, 2.314, 12.501], [1.673, 5.429, 11.643], [10.146, 0.68, 9.812], [7.248, 4.34, 11.607], [4.447, 2.524, 8.046], [1.002, 2.716, 5.283], [3.979, 3.0, 14.947], [0.79, 7.116, 14.583], [8.086, 0.843, 8.005], [1.676, 7.497, 9.856], [3.244, 1.565, 8.576], [6.092, 9.52, 7.852], [9.732, 4.553, 12.047], [9.304, 9.105, 8.054], [6.905, 5.936, 6.048], [1.547, 9.244, 5.886], [5.449, 5.414, 8.298], [9.769, 4.477, 8.515], [0.288, 3.91, 7.415], [2.596, 6.413, 6.01], [0.171, 0.372, 12.471], [10.462, 9.365, 5.607], [6.808, 9.687, 12.525], [6.982, 0.121, 7.022], [5.146, 4.708, 13.224], [5.052, 3.635, 10.306], [2.14, 1.703, 5.898], [1.247, 3.985, 13.748], [6.123, 5.373, 12.113], [4.805, 9.402, 8.823], [7.857, 9.764, 5.954], [8.896, 3.62, 9.574], [5.942, 1.237, 10.82], [8.753, 5.523, 7.825], [1.642, 5.239, 5.412], [4.636, 2.223, 10.944], [5.622, 3.816, 6.147], [9.032, 7.354, 5.991], [8.516, 5.862, 6.261], [9.902, 6.816, 15.283], [4.952, 2.414, 6.496], [10.312, 1.395, 11.325], [9.152, 8.893, 6.419], [4.192, 6.049, 5.99], [2.104, 0.169, 5.346], [2.278, 7.878, 5.304], [9.487, 4.816, 5.4], [3.247, 1.763, 10.186], [7.909, 9.944, 10.222], [5.515, 5.344, 6.663], [2.284, 7.912, 8.387], [5.315, 9.332, 10.367], [2.138, 6.531, 7.564], [2.01, 1.713, 7.534], [8.938, 10.398, 9.037], [1.689, 5.844, 10.074], [0.828, 4.146, 12.224], [8.65, 3.68, 11.193], [3.814, 0.082, 8.414], [1.738, 9.137, 7.49], [0.328, 5.289, 9.462], [8.834, 2.124, 11.658], [5.314, 6.047, 10.876], [6.506, 2.603, 14.108], [6.522, 10.234, 10.99], [0.465, 4.179, 5.825], [3.65, 2.209, 5.548], [6.073, 8.249, 15.051], [7.296, 10.124, 24.651], [2.048, 3.113, 24.668], [7.601, 8.599, 20.586], [2.048, 10.117, 24.656], [4.492, 6.61, 24.717], [2.124, 8.291, 20.616], [5.921, 3.113, 23.177], [9.736, 3.117, 24.714], [7.296, 3.12, 24.644], [0.676, 10.118, 23.184], [9.737, 6.62, 24.708], [4.584, 7.368, 17.435], [3.827, 1.031, 19.778], [1.271, 10.121, 20.992], [1.012, 1.71, 18.942], [4.769, 3.082, 19.342], [7.455, 4.65, 20.489], [2.048, 6.62, 24.667], [4.492, 3.108, 24.712], [0.678, 3.119, 23.193], [2.302, 4.896, 20.55], [8.681, 2.902, 20.424], [10.061, 4.868, 22.899], [5.08, 10.164, 18.971], [2.084, 8.365, 22.705], [8.637, 10.291, 20.192], [3.365, 3.212, 20.804], [3.381, 6.615, 20.954], [7.333, 8.367, 22.7], [10.461, 6.598, 18.924], [10.059, 8.369, 22.893], [6.37, 6.488, 20.878], [2.087, 4.87, 22.712], [8.591, 8.368, 24.282], [3.34, 1.36, 24.29], [7.477, 1.303, 20.637], [8.966, 7.698, 19.528], [7.334, 4.875, 22.695], [2.098, 1.517, 20.604], [4.491, 10.11, 24.715], [1.085, 4.817, 18.816], [9.737, 10.118, 24.707], [8.587, 1.368, 24.278], [7.331, 1.368, 22.693], [0.856, 3.239, 21.039], [6.314, 8.362, 19.108], [10.06, 1.371, 22.894], [4.804, 1.361, 22.893], [5.853, 10.0, 17.066], [9.975, 7.11, 16.932], [4.81, 4.864, 22.902], [3.34, 8.36, 24.29], [6.146, 3.114, 21.061], [4.77, 6.868, 19.493], [8.588, 4.868, 24.282], [10.182, 3.261, 19.066], [5.922, 10.114, 23.182], [9.293, 2.635, 17.435], [3.894, 8.727, 19.823], [0.813, 6.581, 20.949], [2.084, 1.373, 22.705], [4.808, 8.362, 22.899], [3.868, 5.018, 19.093], [7.298, 6.619, 24.661], [6.281, 1.433, 19.046], [0.678, 6.618, 23.19], [5.927, 6.614, 23.187], [3.343, 4.861, 24.295], [3.246, 1.398, 16.084], [9.0, 5.102, 19.218], [6.133, 10.145, 21.028], [1.354, 1.276, 15.812], [6.893, 6.658, 12.815], [3.322, 10.082, 17.398], [3.369, 7.88, 15.029], [6.81, 1.939, 16.537], [1.398, 7.994, 18.774], [3.1, 5.23, 9.552], [0.845, 2.717, 11.355], [4.042, 10.48, 14.93], [7.304, 6.393, 17.12], [9.091, 5.438, 15.198], [4.356, 8.942, 16.188], [1.933, 9.133, 13.164], [0.273, 10.11, 17.639], [2.702, 5.459, 15.675], [6.37, 4.433, 18.828], [7.222, 8.244, 13.685], [4.23, 2.471, 17.516], [8.838, 8.056, 14.633], [9.814, 2.792, 14.79]]}, "structure_after_r2SCAN": {"cell_angstrom": [10.5, 10.5, 30.0], "elements": "Si O O Si O O O O O O O O O O Si O O O O Si O Si O Si O O O Si O O Si O Si Si O O O O O Si O O Si Si Si Si Si O O O O O O Si Si O O O Si Si Si Si O O O O O O Si Si O O O O Hf O O Hf Hf O O Hf O O O O O Hf Hf O O Hf Hf O O Hf O O O O O Hf O O O Hf Hf Hf O O Hf O O O Hf O O O O O O O O Hf O Hf Hf Hf Hf O O O O O O O O Hf Hf Hf Hf O O O O O O Ra O O O O Ra O Ta Ra Ra Ra O Ta O O Ra", "tags": "1001111100110100100000001010110110011001000101000001100100111100111110012212212222211111122211212111212122211212122211221122112121112212122211111111111111111111111", "positions_angstrom": [[4.676, 5.083, 9.686], [6.033, 1.217, 6.32], [3.886, 8.082, 8.636], [4.964, 3.135, 13.731], [4.28, 2.339, 12.472], [1.632, 5.391, 11.646], [10.116, 0.732, 9.779], [7.215, 4.411, 11.592], [4.447, 2.524, 8.046], [1.002, 2.716, 5.283], [3.882, 2.982, 14.932], [0.196, 6.942, 14.933], [8.086, 0.843, 8.005], [1.68, 7.473, 9.856], [3.244, 1.565, 8.576], [6.092, 9.52, 7.852], [9.682, 4.584, 12.015], [9.304, 9.105, 8.054], [6.905, 5.936, 6.048], [1.547, 9.244, 5.886], [5.449, 5.414, 8.298], [9.769, 4.477, 8.515], [0.288, 3.91, 7.415], [2.596, 6.413, 6.01], [0.086, 0.274, 12.373], [10.462, 9.365, 5.607], [6.675, 9.798, 12.546], [6.982, 0.121, 7.022], [5.098, 4.727, 13.208], [5.055, 3.632, 10.268], [2.14, 1.703, 5.898], [1.058, 3.983, 13.802], [6.065, 5.424, 12.12], [4.805, 9.402, 8.823], [7.857, 9.764, 5.954], [8.867, 3.635, 9.554], [5.908, 1.249, 10.744], [8.753, 5.523, 7.825], [1.642, 5.239, 5.412], [4.615, 2.239, 10.926], [5.622, 3.816, 6.147], [9.032, 7.354, 5.991], [8.516, 5.862, 6.261], [9.202, 6.996, 15.462], [4.952, 2.414, 6.496], [10.258, 1.398, 11.336], [9.152, 8.893, 6.419], [4.192, 6.049, 5.99], [2.104, 0.169, 5.346], [2.278, 7.878, 5.304], [9.487, 4.816, 5.4], [3.22, 1.796, 10.168], [7.892, 9.955, 10.234], [5.515, 5.344, 6.663], [2.284, 7.912, 8.387], [5.32, 9.323, 10.352], [2.138, 6.531, 7.564], [2.01, 1.713, 7.534], [8.927, 10.405, 9.049], [1.681, 5.812, 10.086], [0.76, 4.115, 12.266], [8.602, 3.707, 11.173], [3.814, 0.082, 8.414], [1.738, 9.137, 7.49], [0.316, 5.304, 9.442], [8.78, 2.156, 11.652], [5.242, 6.054, 10.859], [6.42, 2.652, 14.15], [6.493, 10.26, 10.984], [0.465, 4.179, 5.825], [3.65, 2.209, 5.548], [5.595, 8.396, 15.014], [6.318, 10.294, 24.7], [1.07, 3.283, 24.718], [6.587, 8.776, 20.633], [1.07, 10.288, 24.705], [3.513, 6.78, 24.766], [1.168, 8.485, 20.665], [4.942, 3.283, 23.226], [8.757, 3.287, 24.764], [6.317, 3.291, 24.694], [-0.303, 10.289, 23.234], [8.759, 6.79, 24.757], [3.714, 7.517, 17.429], [2.795, 1.168, 19.7], [0.318, 10.294, 21.091], [-0.024, 1.831, 19.05], [3.775, 3.215, 19.322], [6.458, 4.799, 20.5], [1.07, 6.79, 24.716], [3.513, 3.278, 24.761], [-0.301, 3.29, 23.243], [1.344, 5.06, 20.588], [7.657, 3.024, 20.393], [9.082, 5.038, 22.948], [4.069, 10.301, 18.845], [1.106, 8.536, 22.754], [7.607, 10.448, 20.231], [2.389, 3.358, 20.799], [2.41, 6.788, 20.958], [6.354, 8.538, 22.749], [9.49, 6.797, 19.046], [9.081, 8.539, 22.942], [5.352, 6.64, 20.916], [1.109, 5.041, 22.761], [7.612, 8.538, 24.331], [2.362, 1.531, 24.339], [6.434, 1.443, 20.679], [7.922, 7.768, 19.668], [6.356, 5.046, 22.745], [1.117, 1.667, 20.638], [3.513, 10.281, 24.764], [0.114, 5.014, 18.888], [8.759, 10.288, 24.757], [7.609, 1.538, 24.328], [6.353, 1.539, 22.742], [-0.114, 3.418, 21.102], [5.326, 8.559, 19.142], [9.081, 1.542, 22.944], [3.826, 1.532, 22.942], [5.098, 10.118, 17.014], [9.075, 7.34, 17.068], [3.831, 5.034, 22.951], [2.362, 8.53, 24.34], [5.14, 3.276, 21.098], [3.802, 7.049, 19.492], [7.609, 5.038, 24.331], [9.225, 3.436, 19.12], [4.944, 10.284, 23.231], [8.523, 2.874, 17.396], [2.903, 8.896, 19.782], [-0.145, 6.761, 21.025], [1.106, 1.543, 22.754], [3.83, 8.532, 22.948], [2.882, 5.179, 19.09], [6.319, 6.79, 24.71], [5.252, 1.559, 19.066], [-0.3, 6.789, 23.239], [4.948, 6.784, 23.236], [2.365, 5.032, 24.344], [2.629, 1.496, 15.917], [8.03, 5.256, 19.28], [5.121, 10.317, 21.116], [0.766, 1.636, 15.801], [6.737, 6.778, 12.77], [2.59, 10.198, 17.222], [2.998, 7.719, 14.886], [6.112, 2.12, 16.687], [0.34, 8.272, 18.896], [3.072, 5.188, 9.526], [0.789, 2.717, 11.353], [3.237, 10.406, 14.752], [6.443, 6.574, 17.217], [8.156, 5.811, 15.196], [3.74, 9.015, 16.0], [1.346, 8.628, 13.089], [-0.431, 10.37, 17.459], [2.224, 5.401, 15.954], [5.392, 4.574, 18.842], [6.871, 8.347, 13.74], [3.265, 2.667, 17.465], [8.494, 8.401, 14.663], [9.16, 3.227, 14.746]]}, "run_times": ["melt and quench of 2 cells with the learned potential PET-MAD, 64 runs (163 atoms): 2,093 to 5,482 s each on 4 vCPUs (AMD EPYC, Intel Xeon).", "r²SCAN relaxation, 128 runs (163 atoms): 359 to 2,235 s each on 16 vCPUs (AMD EPYC, Intel Xeon).", "HSE06 single point, 4 runs (163 atoms): 521 to 1,198 s each on 16 vCPUs (AMD EPYC, Intel Xeon)."]}